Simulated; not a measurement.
{"formula": "Tl2C2O4", "space_group": "P2_1/c", "property": "dielectric response", "method": {"name": "r²SCAN perturbation theory, at 0 K", "program": "dft", "known_error": "In our tests against measurements, in r²SCAN, electronic permittivities of main-group and closed-shell compounds were typically 4% too high (65 crystals), and static ones under 20 were 4% off (85, mostly measured at room temperature)."}, "notes": ["The indices and the reflectance, at normal incidence, hold well below the gap and above the vibrations, and the polarisability is by Clausius and Mossotti's relation. A single permittivity is a mean over directions, and the single index and the reflectance follow from the mean electronic permittivity. The principal indices are listed lowest first, and the birefringence is their spread.", "Tensors have x along a and y in the plane of a and b, and a Born tensor is that of the atom at its site's listed position, with a row for each direction of the field. An element's sites are numbered in the structure's order.", "The listed frequencies are harmonic, at Γ and transverse, with each degenerate set given once. Stability away from Γ wasn't calculated.", "The values leave out spin–orbit coupling.", "The remaining notes are on the crystal's structure and ground state.", "The gap in r²SCAN is typically 20 to 30% too narrow, by our tests."], "values": {"static_permittivity": 12.5, "electronic_permittivity": 3.88, "ionic_permittivity": 8.63, "refractive_index": 1.97, "principal_refractive_indices": [1.836, 1.97, 2.098], "birefringence": 0.262, "reflectance_below_the_gap": 0.107, "electronic_polarisability_Å3_per_formula_unit": 15.1, "static_permittivity_tensor": [[11.4, 0, -0.4], [0, 13.9, 0], [-0.4, 0, 12.2]], "electronic_permittivity_tensor": [[4.3, 0, -0.3], [0, 3.88, 0], [-0.3, 0, 3.47]], "born_charges_e": [{"site": "Tl", "mean": 1.83, "tensor": [[1.88, -0.03, -0.14], [-0.1, 1.84, 0.21], [-0.09, 0.03, 1.76]]}, {"site": "C", "mean": 1.54, "tensor": [[2.58, 0.88, -0.49], [0.83, 1.47, -0.55], [-0.58, -0.61, 0.56]]}, {"site": "O1", "mean": -1.66, "tensor": [[-2.46, -0.08, 0.06], [-0.46, -1.4, 0.24], [0.34, 0.31, -1.13]]}, {"site": "O2", "mean": -1.7, "tensor": [[-2.0, -0.51, 0.57], [-0.08, -1.91, 0.32], [0.32, 0.46, -1.2]]}], "infrared_active_frequencies_cm-1": [36, 47, 50, 84, 89, 114, 115, 119, 133, 156, 170, 334, 339, 512, 519, 756, 762, 1322, 1323, 1565, 1579], "permittivity_that_each_adds": [0.06, 0.6, 0.01, 2.26, 3.0, 0.13, 0.24, 1.8, 0.0, 0.15, 0.02, 0.0, 0.04, 0.04, 0.03, 0.03, 0.02, 0.01, 0.02, 0.03, 0.13], "other_optical_frequencies_cm-1": [40, 42, 46, 52, 65, 67, 93, 114, 141, 144, 147, 181, 458, 462, 572, 573, 860, 862, 879, 880, 1425, 1426, 1583, 1589], "highest_polar_longitudinal_frequency_cm-1": 1648}, "structure": {"cell": {"a": 6.712, "b": 5.791, "c": 6.705, "beta": 98.4}, "sites": [["Tl", "4e", 0.1882, 0.0584, 0.3194], ["C", "4e", 0.4305, 0.597, 0.4472], ["O", "4e", 0.2447, 0.5805, 0.4516], ["O", "4e", 0.4857, 0.2411, 0.6348]], "relaxed_in": "r²SCAN", "starting_structure": "a measured one from the Crystallography Open Database"}, "ground_state": {"method": "r²SCAN", "program": "dft", "energy_above_hull_meV_per_atom": 43, "magnetic_order": "none"}, "notes_on_the_results": {"notes": ["Light that passes straight through the layers has indices of 1.879 and 1.970, which differ by 0.092.", "For a field straight across the layers the static permittivity is 11.3. Of the 8.63 that the ions add to the mean permittivity, 3.00 comes from the vibration at 89 cm⁻¹ (kinetic energy 62% O, 21% C and 17% Tl), 2.26 from that at 84 cm⁻¹ (56% O, 23% Tl and 21% C) and 1.80 from that at 119 cm⁻¹ (67% O, 17% C and 16% Tl). The lowest vibration that adds 0.1 or more is at 47 cm⁻¹ (86% Tl), and adds 0.60. The polar vibrations' mean frequency, weighted by what each adds and taken over inverse squares, is 87 cm⁻¹.", "The lowest optical vibration's kinetic energy is 89% Tl, and the highest one's 76% C and 24% O.", "The structure's symmetry forbids piezoelectricity."]}, "run_times": {"this_property": ["r²SCAN DFPT Γ-point phonons, permittivity and Born charges with their ground state (16 atoms, 36 k-points, further k-points of its own for the field's response): 29 s on 16 vCPUs (AMD EPYC).", "r²SCAN DFPT Γ-point phonons with their ground state (16 atoms, 150 k-points): 50 s on 16 vCPUs (AMD EPYC).", "Together these used 21 vCPU-minutes."]}}